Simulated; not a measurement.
{"formula": "SrV2(P2O7)2", "space_group": "P-1", "property": "surface energy and band edges", "of": {"face": "(1 1 2)", "termination": "O, with half a plane of O at 0.32 Å and O at 0.88 Å beneath it as cut"}, "method": {"name": "r²SCAN+U (U = 1 eV on V) on a slab", "program": "dft"}, "notes": ["The cut isn't flat, but goes round some atoms.", "The cut breaks 7.0 V–O (1.98 to 2.11 Å) and 4.6 Sr–O (2.50 to 2.75 Å) bonds per nm², for the two new faces together.", "In the slab, the orbitals that have a U started from the crystal's own filling. The free atoms were slightly shaken. The outer ions' other fillings weren't searched, and one may lie lower.", "The slab is bare and stoichiometric. A learned potential (PET-OMat) chose its cut and starting positions, from which r²SCAN+U relaxed it.", "The remaining notes are on the crystal's structure and ground state.", "In our tests on oxides, the gap in r²SCAN with a U missed measured ones by 0.5 eV on average, and was about as often too wide as too narrow.", "r²SCAN+U can choose the wrong magnetic order, or give one to a crystal that really has none."], "caution": "Some of these results are doubtful; see the notes after them.", "structure": {"cell": {"a": 4.815, "b": 7.141, "c": 7.882, "alpha": 89.67, "beta": 87.43, "gamma": 73.3}, "sites": [["Sr", "1a", 0, 0, 0], ["V", "1b", 0, 0, 0.5], ["V", "1e", 0.5, 0.5, 0], ["P", "2i", 0.0283, 0.384, 0.2472], ["P", "2i", 0.382, 0.2266, 0.7039], ["O", "2i", 0.085, 0.2012, 0.3507], ["O", "2i", 0.1202, 0.6482, 0.9152], ["O", "2i", 0.1773, 0.0977, 0.7096], ["O", "2i", 0.1976, 0.4432, 0.6507], ["O", "2i", 0.301, 0.4426, 0.2073], ["O", "2i", 0.3824, 0.8276, 0.4332], ["O", "2i", 0.4884, 0.237, 0.8841]], "relaxed_in": "r²SCAN+U (U = 1 eV on V)", "starting_structure": "a calculated one from the Materials Project", "slab": {"atoms": 84, "thickness_A": 12.0, "surface_cell": {"a": 7.38, "b": 12.17, "gamma": 73.7}}}, "values": {"surface_energy_J_per_m2": null, "ionisation_energy_eV": null, "electron_affinity_eV": null}, "ground_state": {"method": "r²SCAN+U", "program": "dft", "energy_above_hull_meV_per_atom": 0, "magnetic_order": "ferromagnetic", "kind_of_order_is_decided_in_this_method": false}, "notes_on_the_results": {"notes": ["The slab, or the cell that it's set against, may not have kept the crystal's state of spins and orbitals. So its figures are unreliable, and none is given as a value.", "The remaining notes are on the crystal's structure and ground state.", "The magnetic order is undecided, since the lowest states are too close to rank with confidence.", "The gap depends on the order: in r²SCAN+U and on the same k-points, another state, with opposed spins and no net moment, has a gap that is 0.07 eV wider."], "on_the_method": {"known_error": "None applies, since it gives no value."}}, "run_times": {"this_property": ["The learned potential PET-OMat, first guess at the structure, which DFT may not use (21 atoms): 14 s on 4 vCPUs (AMD EPYC).", "The learned potential PET-OMat, screening and relaxations of candidate slabs, 4 runs (at most 96 atoms): from 4.2 min (1 face) to 9.1 min (13 faces) on 16 vCPUs, summing to 23 min.", "r²SCAN+U relaxation in a fixed cell, 7 runs (spin-polarised): from 28 s (21 atoms, 48 k-points, 7 steps) to 9.8 min (126 atoms, 6 k-points, cell with vacuum, 10 steps) on 16 vCPUs (AMD EPYC), summing to 35 min.", "r²SCAN+U single point, 11 runs (spin-polarised): from 10 s (21 atoms, 50 k-points) to 11 min (63 atoms, 72 k-points, cell with vacuum) on 16 vCPUs (AMD EPYC), summing to 25 min.", "r²SCAN+U single point with band energies, 2 runs (spin-polarised): 10 s (21 atoms, 32 k-points, bands at 1 k-point) and 6.3 min (126 atoms, 9 k-points, bands at 17 k-points, cell with vacuum) on 16 vCPUs (AMD EPYC).", "HSE06 single point with band energies (21 atoms, 32 k-points, bands at 4 k-points, spin-polarised): 94 s on 16 vCPUs (AMD EPYC).", "Together these used 24 vCPU-hours.", "These runs were for 4 cuts of its faces together."]}}